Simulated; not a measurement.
{"formula": "C12H9Cl2CuN3S", "space_group": "Cc", "property": "band gap", "method": {"name": "HSE06, without phonons or spin–orbit coupling", "program": "dft", "known_error": "In our tests on 44 magnetic insulators of 3d metals, HSE06 missed the measured gap, mostly an edge of absorption, by 0.7 eV on average, and was usually too wide."}, "notes": ["The least direct gap is taken within one spin.", "Coordinates of k are in the reciprocal axes of the conventional cell.", "The remaining notes are on the crystal's structure and ground state.", "r²SCAN binds monovalent Cu in halides too weakly against divalent Cu and the metal, by 0.3 to 0.5 eV for each Cu atom in our tests against measurement. So it makes the real CuCl, CuBr and CuI unstable, and halides with less Cu too stable.", "r²SCAN+rVV10 can choose the wrong magnetic order, or give one to a crystal that really has none."], "caution": "The crystal's structure or ground state is in some doubt; see the notes after the results.", "values": {"band_gap_eV": 1.87, "gap_type": "indirect", "valence_top_at": "zone-boundary point k = (0.5, 0.5, 0)", "conduction_bottom_at": "zone-boundary point k = (0, 1, 0)", "least_direct_gap_eV": 1.95, "least_direct_gap_at": "zone-boundary point k = (0, 1, 0)", "sizes_of_the_largest_moments_within_atomic_spheres_μB": {"Cu": 0.68}}, "structure": {"cell": {"a": 8.982, "b": 22.102, "c": 6.896, "beta": 116.38}, "sites": [["Cu", "4a", -0.0004, 0.0826, -0.0081], ["C", "4a", 0.0203, 0.4204, 0.7678], ["C", "4a", 0.0708, 0.3611, 0.7638], ["C", "4a", 0.1019, 0.1721, 0.5186], ["C", "4a", 0.1574, 0.1142, 0.596], ["C", "4a", 0.2159, 0.2169, 0.535], ["C", "4a", 0.2808, 0.0076, 0.183], ["C", "4a", 0.2865, 0.1694, 0.1168], ["C", "4a", 0.3262, 0.1003, 0.6781], ["C", "4a", 0.352, 0.0683, 0.1942], ["C", "4a", 0.3837, 0.2029, 0.619], ["C", "4a", 0.4394, 0.1444, 0.6876], ["C", "4a", 0.4531, 0.1844, 0.1888], ["N", "4a", 0.1191, 0.0053, 0.1059], ["N", "4a", 0.2371, 0.1128, 0.1191], ["N", "4a", 0.3821, 0.0411, 0.745], ["H", "4a", 0.0701, 0.3669, 0.2493], ["H", "4a", 0.1124, 0.4562, 0.8253], ["H", "4a", 0.1744, 0.2624, 0.479], ["H", "4a", 0.2015, 0.3516, 0.8187], ["H", "4a", 0.1889, 0.2031, 0.0536], ["H", "4a", 0.471, 0.2375, 0.6253], ["H", "4a", 0.4868, 0.2313, 0.1861], ["H", "4a", 0.4704, 0.3178, 0.951], ["H", "4a", 0.5082, 0.0354, 0.8144], ["S", "4a", 0.0169, 0.0598, 0.605], ["Cl", "4a", 0.2767, 0.4506, 0.5305], ["Cl", "4a", 0.3778, 0.3327, 0.3175]], "relaxed_in": "r²SCAN+rVV10", "starting_structure": "a measured one from the Crystallography Open Database"}, "ground_state": {"method": "r²SCAN+rVV10", "program": "dft", "energy_above_hull_meV_per_atom": 274, "band_gap_eV": 0.58, "magnetic_order": "ferromagnetic", "kind_of_order_is_decided_in_this_method": false}, "notes_on_the_results": {"notes": ["Both edges belong to the minority spin.", "The remaining notes are on the crystal's structure and ground state.", "The magnetic order is undecided, since the lowest states are too close to rank with confidence."]}, "run_times": {"this_property": ["HSE06 single point with band energies (56 atoms, 12 k-points, bands at 4 k-points, spin-polarised): 99 s on 32 vCPUs (Intel Xeon)."]}}